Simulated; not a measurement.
{"formula": "EuCrF5", "space_group": "P2_1/c", "property": "electric field gradients and quadrupole couplings", "method": {"name": "r²SCAN+U (U = 1 eV on Cr)", "program": "dft", "known_error": "In our tests on 74 crystals, none a known magnet or with a U, 83 quadrupole couplings lay typically 10% from the measured ones, but small ones can be far off, and in four salts with nearly degenerate d orbitals Fe's Mössbauer splittings were mostly 1.6 to 3 times too large."}, "notes": ["The gradients are for atoms at rest. Vzz is the tensor's principal value of largest size. A coupling is the size of eQVzz/h, for the isotope's tabulated quadrupole moment Q (Stone, IAEA, INDC(NDS)-0833, 2021). A site's number counts its element's sites in the structure's order.", "Spin–orbit coupling is left out, which can move the gradients at and beside Eu. In our tests it moved some heavy elements' by next to nothing, and Bi's in Bi₂Se₃ by over half.", "The gradients are those of the magnetic state, whose order, uneven filling of the orbitals or slight distortion can give a site a gradient or an asymmetry that the structure's symmetry forbids. Where it makes a site's atoms differ, the largest is given. An NQR line leaves out the hyperfine field of that order, which would split it.", "The remaining notes are on the crystal's structure and ground state.", "r²SCAN can make the volume of a compound of divalent Eu 5% too small.", "r²SCAN+U can choose the wrong magnetic order, or give one to a crystal that really has none."], "caution": "Some of these results are doubtful; see the notes after them.", "values": {"sites": {"Eu": {"Vzz_1e21_V_per_m2": null}, "Cr": {"Vzz_1e21_V_per_m2": 0.25, "asymmetry": 0.48, "Vzz_axis": "towards a neighbouring F", "isotope": "53Cr", "quadrupole_coupling_size_MHz": 0.89, "highest_NQR_line_MHz": 0.462}, "F1": {"Vzz_1e21_V_per_m2": 5.96, "asymmetry": 0.61}, "F2": {"Vzz_1e21_V_per_m2": 6.31, "asymmetry": 0.62}, "F3": {"Vzz_1e21_V_per_m2": 9.92, "asymmetry": 0.4}, "F4": {"Vzz_1e21_V_per_m2": 8.67, "asymmetry": 0.02}, "F5": {"Vzz_1e21_V_per_m2": 8.24, "asymmetry": 0.05}}}, "structure": {"cell": {"a": 5.526, "b": 10.444, "c": 7.906, "beta": 110.37}, "sites": [["Eu", "4e", 0.0342, 0.0215, 0.2577], ["Cr", "4e", 0.3787, 0.2453, 0.596], ["F", "4e", 0.085, 0.1259, 0.5478], ["F", "4e", 0.1407, 0.1111, 0.0053], ["F", "4e", 0.3437, 0.2077, 0.3363], ["F", "4e", 0.3339, 0.6439, 0.3597], ["F", "4e", 0.4064, 0.5999, 0.8181]], "relaxed_in": "r²SCAN+U (U = 1 eV on Cr)", "starting_structure": "a guess, made by putting other elements into another crystal's structure, and relaxing or resizing it with learned potentials"}, "ground_state": {"method": "r²SCAN+U", "program": "dft", "energy_above_hull_meV_per_atom": 33, "magnetic_order": "ferromagnetic", "kind_of_order_is_decided_in_this_method": false}, "notes_on_the_results": {"notes": ["In 10²¹ V/m², Vzz comes out as +8.14 (asymmetry 0.70) at Eu. That isn't given as a value, since the f shell isn't half full, and this calculation can't be relied on for which of its orbitals are filled.", "At Cr, a coarser mesh of k-points changes the gradient by 5%.", "By Löwdin's projections, Cr's d orbitals hold 4.13 electrons, and dxy + dx²−y² − (dxz + dyz)/2 − dz² is −0.17, with z along the axis of Vzz. These counts move charge from anions to cations, so they compare only between sites with like neighbours, and to about 0.03 electron. A positive imbalance makes Vzz more positive, but uneven p orbitals, which aren't counted, often outweigh it.", "At F1, F2, F3, F4 and F5, a coarser mesh of k-points may change the gradient by up to a quarter, or by 0.04 × 10²¹ V/m² where it is small.", "The remaining notes are on the crystal's structure and ground state.", "The lowest calculated mixture of competing phases rests on the fitted energy of Cr, with which that metal's compounds are usually off by 0.1 eV for each of its atoms, and seldom by over 0.3. Alloys and other metal-rich compounds of Cr are left out in r²SCAN+U, and one of them might lower the mixture.", "The magnetic order is undecided, since the lowest states are too close to rank with confidence.", "The electrons with a U may settle in several states, and this is the lowest that a search found in this cell.", "r²SCAN puts europium's filled 4f states too high, which often closes a gap, and then makes its magnetic order unreliable. In that functional the crystal's electrons nearly fill whole bands, so the real one may well be a semiconductor."]}, "run_times": {"this_property": ["r²SCAN+U single point with electric field gradients, 2 runs (28 atoms, spin-polarised): 4.9 min (144 k-points) and 6.7 min (240 k-points) on 16 vCPUs (Intel Xeon).", "r²SCAN+U single point (28 atoms, 240 k-points, spin-polarised): 6.8 min on 16 vCPUs (Intel Xeon).", "Together these used 4.9 vCPU-hours."]}}